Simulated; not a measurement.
{"formula": "CaFeSi2O6", "space_group": "C2/c", "property": "band gap", "method": {"name": "HSE06, without phonons or spin–orbit coupling", "program": "dft", "known_error": "In our tests on 44 magnetic insulators of 3d metals, HSE06 missed the measured gap, mostly an edge of absorption, by 0.7 eV on average, and was usually too wide."}, "notes": ["Whether the gap is direct is judged in the zone of the magnetic cell, which is twice as large as the crystal's primitive cell and folds its bands.", "Excitations within a partly filled d shell can absorb light far below this gap.", "The remaining notes are on the crystal's structure and ground state.", "r²SCAN+U can choose the wrong magnetic order, or give one to a crystal that really has none."], "values": {"band_gap_eV": 3.62, "gap_type": "indirect, but nearly direct", "least_direct_gap_eV": 3.63, "sizes_of_the_largest_moments_within_atomic_spheres_μB": {"Fe": 3.49}}, "structure": {"cell": {"a": 9.85, "b": 9.031, "c": 5.256, "beta": 104.67}, "sites": [["Ca", "4e", 0, 0.1999, 0.25], ["Fe", "4e", 0, 0.5911, 0.25], ["Si", "8f", 0.2118, 0.0927, 0.7658], ["O", "8f", 0.1199, 0.4085, 0.1545], ["O", "8f", 0.1359, 0.2461, 0.6751], ["O", "8f", 0.15, 0.0199, 0.0061]], "relaxed_in": "r²SCAN+U (U = 2.5 eV on Fe)", "starting_structure": "a measured one from the Crystallography Open Database"}, "ground_state": {"method": "r²SCAN+U", "program": "dft", "energy_above_hull_meV_per_atom": 0, "band_gap_eV": 3.14, "magnetic_order": "antiferromagnetic"}, "run_times": {"this_property": ["HSE06 single point with band energies, 2 runs (40 atoms, 12 k-points, bands at 3 k-points, spin-polarised): 5.7 to 8.5 min each on 16 vCPUs (AMD EPYC).", "PBEsol+U single point, 2 runs (40 atoms, 6 k-points, spin-polarised): 11 to 16 s each on 4 vCPUs (AMD EPYC).", "PBEsol+U single point (40 atoms, 6 k-points, spin-polarised): 35 s on 16 vCPUs (AMD EPYC).", "PBEsol+U search for the lowest filling of the orbitals (40 atoms, 6 k-points, spin-polarised, light settings): 3.3 min on 4 vCPUs (AMD EPYC).", "Together these used 4.2 vCPU-hours."]}}